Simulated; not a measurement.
{"formula": "K2TlPu3O12", "space_group": "R-3m", "property": "electric field gradients and quadrupole couplings", "method": {"name": "r²SCAN+U (U = 1 eV on Pu)", "program": "dft", "known_error": "In our tests on 74 crystals, none a known magnet or with a U, 83 quadrupole couplings lay typically 10% from the measured ones, but small ones can be far off, and in four salts with nearly degenerate d orbitals Fe's Mössbauer splittings were mostly 1.6 to 3 times too large."}, "notes": ["The gradients are for atoms at rest. Vzz is the tensor's principal value of largest size. A coupling is the size of eQVzz/h, for the isotope's tabulated quadrupole moment Q (Stone, IAEA, INDC(NDS)-0833, 2021). A site's number counts its element's sites in the structure's order.", "Spin–orbit coupling is left out, which can move the gradients at and beside Tl and Pu. In our tests it moved some heavy elements' by next to nothing, and Bi's in Bi₂Se₃ by over half.", "We haven't compared a gradient at Tl with measurement, so the known error doesn't cover it.", "The remaining notes are on the crystal's structure and ground state.", "With spin–orbit coupling a gap in r²SCAN+U is usually too narrow, so it needn't be nearer the real one than the gap without.", "r²SCAN+U can choose the wrong magnetic order, or give one to a crystal that really has none."], "caution": "The crystal's structure or ground state is in some doubt; see the notes after the results.", "values": {"sites": {"K": {"Vzz_1e21_V_per_m2": -0.58, "asymmetry": 0.0, "Vzz_axis": "along c", "isotope": "39K", "quadrupole_coupling_size_MHz": 0.839, "highest_NQR_line_MHz": 0.419}, "Tl": {"Vzz_1e21_V_per_m2": -5.89, "asymmetry": 0.0}, "Pu": {"Vzz_1e21_V_per_m2": null}, "O1": {"Vzz_1e21_V_per_m2": 4.95, "asymmetry": 0.78, "isotope": "17O", "quadrupole_coupling_size_MHz": 3.06, "highest_NQR_line_MHz": 0.84}, "O2": {"Vzz_1e21_V_per_m2": 5.07, "asymmetry": 0.14, "isotope": "17O", "quadrupole_coupling_size_MHz": 3.14, "highest_NQR_line_MHz": 0.937}}}, "structure": {"cell": {"a": 7.891, "c": 17.361}, "sites": [["K", "6c", 0, 0, 0.3895], ["Tl", "3a", 0, 0, 0], ["Pu", "9d", 0.5, 0, 0.5], ["O", "18h", 0.13, 0.87, 0.1413], ["O", "18h", 0.1304, 0.8696, 0.7344]], "relaxed_in": "r²SCAN+U (U = 1 eV on Pu)", "starting_structure": "a calculated one from the Alexandria database"}, "ground_state": {"method": "r²SCAN+U", "program": "dft", "energy_above_hull_meV_per_atom": 144, "magnetic_order": "ferrimagnetic", "kind_of_order_is_decided_in_this_method": false}, "notes_on_the_results": {"notes": ["In 10²¹ V/m², Vzz comes out as +132 (asymmetry 0.17) at Pu. That isn't given as a value, since the f shell may be partly filled, and this calculation can't be relied on for which of its orbitals are filled.", "The gradients are those of the magnetic state, whose order, uneven filling of the orbitals or slight distortion can give a site a gradient or an asymmetry that the structure's symmetry forbids. Where it makes a site's atoms differ, the largest is given. Vzz runs from +4.60 to +4.95 at O1. An NQR line leaves out the hyperfine field of that order, which would split it.", "The remaining notes are on the crystal's structure and ground state.", "The ground state's moments on plutonium are the spins alone, without the orbital moments that spin–orbit coupling brings. The real moments on plutonium, and their order, may be quite different, or they may vanish.", "The magnetic order is undecided, since the lowest states are too close to rank with confidence.", "The electrons with a U may settle in several states, and this is the lowest that a search found in this cell."]}, "run_times": {"this_property": ["r²SCAN+U single point with electric field gradients (18 atoms, 196 k-points, spin-polarised): 44 s on 16 vCPUs (AMD EPYC)."]}}